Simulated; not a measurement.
{"formula": "SrAgAlF6", "space_group": "P-31c", "property": "dielectric response", "method": {"name": "r²SCAN perturbation theory, at 0 K", "program": "dft"}, "notes": ["The indices and the reflectance, at normal incidence, hold well below the gap and above the vibrations, and the polarisability is by Clausius and Mossotti's relation. A single permittivity is a mean over directions, and the single index and the reflectance follow from the mean electronic permittivity. The principal indices are listed lowest first, and the birefringence is their spread.", "Tensors have x along a and y in the plane of a and b, and a Born tensor is that of the atom at its site's listed position, with a row for each direction of the field.", "The listed frequencies are harmonic, at Γ and transverse, with each degenerate set given once, and a negative one is imaginary. Stability away from Γ wasn't calculated.", "The remaining notes are on the crystal's structure and ground state.", "r²SCAN puts Cu's and Ag's filled d levels too high, so such a compound's gap is typically 1 to 2 eV too narrow, and can close."], "structure": {"cell": {"a": 5.661, "c": 9.487}, "sites": [["Ag", "2c", "1/3", "2/3", 0.25], ["Sr", "2b", 0, 0, 0], ["Al", "2d", "2/3", "1/3", 0.25], ["F", "12i", 0.0791, 0.3972, 0.6395]], "relaxed_in": "r²SCAN", "starting_structure": "a calculated one from the Open Quantum Materials Database"}, "values": {"static_permittivity": null, "electronic_permittivity": 2.16, "ionic_permittivity": null, "refractive_index": 1.47, "principal_refractive_indices": [1.446, 1.482, 1.482], "birefringence": 0.036, "reflectance_below_the_gap": 0.036, "electronic_polarisability_Å3_per_formula_unit": 8.77, "static_permittivity_tensor": null, "electronic_permittivity_tensor": [[2.2, 0, 0], [0, 2.2, 0], [0, 0, 2.09]], "born_charges_e": [{"site": "Ag", "mean": 1.27, "tensor": [[1.42, 0, 0], [0, 1.42, 0], [0, 0, 0.97]]}, {"site": "Sr", "mean": 2.48, "tensor": [[2.49, 0.03, 0], [-0.03, 2.49, 0], [0, 0, 2.47]]}, {"site": "Al", "mean": 2.89, "tensor": [[3.03, 0, 0], [0, 3.03, 0], [0, 0, 2.59]]}, {"site": "F", "mean": -1.11, "tensor": [[-1.11, -0.09, 0.07], [-0.07, -1.2, -0.31], [0.12, -0.31, -1.01]]}], "infrared_active_frequencies_cm-1": [-47, 60, 90, 115, 139, 188, 213, 219, 323, 375, 380, 388, 551, 558], "permittivity_that_each_adds": null, "other_optical_frequencies_cm-1": [33, 75, 86, 91, 151, 184, 223, 225, 262, 278, 330, 335, 346, 382, 383, 390, 542, 543, 564, 625], "highest_polar_longitudinal_frequency_cm-1": 647}, "ground_state": {"method": "r²SCAN", "program": "dft", "energy_above_hull_meV_per_atom": 45, "magnetic_order": "none"}, "notes_on_the_results": {"notes": ["The static permittivity is too unsure to count as a result. A vibration at Γ is imaginary, at 47i cm⁻¹, so in r²SCAN the crystal would distort, unless zero-point motion or heat holds it. The ions' response holds only at a minimum. Moving the atoms along the vibration at 47i cm⁻¹ would lower the space group to P31c. From the electrons and the real vibrations alone, the static permittivity would be 6.66 in the plane of a and b and 4.86 along c, with a mean of 6.06. That leaves out a polar vibration that came out imaginary or at zero, so a real crystal's value may be far higher for a field along that vibration's dipole.", "The lowest optical vibration's kinetic energy is 59% F and 34% Ag, and the highest one's 58% Al and 42% F.", "The structure's symmetry forbids piezoelectricity."], "on_the_method": {"known_error": "In our tests against measurements, in r²SCAN, electronic permittivities under 5, in transition metals' compounds, were typically 10% off (4 crystals)."}}, "run_times": {"this_property": ["r²SCAN DFPT Γ-point phonons, permittivity and Born charges with their ground state (18 atoms, 48 k-points, further k-points of its own for the field's response): 83 s on 16 vCPUs (Intel Xeon)."]}}